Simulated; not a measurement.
{"formula": "ThRu4P12", "space_group": "Im-3", "property": "refractive index and optical absorption", "method": {"name": "r²SCAN by independent particles, moved to HSE06's gap, without excitons, local fields, phonons or spin–orbit coupling", "program": "dft", "known_error": "In our tests on 54 crystals with direct gaps over 1.2 eV, it missed the refractive index measured below the gap by 3% on average, while Abbe numbers were about a quarter too high, and absorption near the edge was often only half the measured."}, "notes": ["The onsets share the error of HSE06's gap. In our tests on 13 compounds of Ru, Rh or Os without moments, to which it gave under 2.3 eV, HSE06's gap was always wider than the measured one, by 0.35 eV on average."], "caution": "Some of these results are doubtful; see the notes after them.", "structure": {"cell": {"a": 8.074}, "sites": [["Th", "2a", 0, 0, 0], ["Ru", "8c", 0.25, 0.25, 0.25], ["P", "24g", 0, 0.144, 0.3557]], "relaxed_in": "r²SCAN", "starting_structure": "a calculated one from the Materials Project"}, "values": {"refractive_index_at_long_wavelengths": 4.08, "electronic_permittivity": 16.7, "refractive_index_at_589_nm": 5.34, "abbe_number": null, "onset_of_direct_absorption_at_1_per_μm_eV": 1.73, "onset_above_band_gap_eV": 1.35, "onset_of_direct_absorption_at_10_per_μm_eV": 2.07, "direct_absorption_at_589_nm_per_μm": 13, "efficiency_of_an_ideal_solar_cell_0.5_μm_thick_by_direct_absorption_percent": 2.6}, "ground_state": {"method": "r²SCAN", "program": "dft", "energy_above_hull_meV_per_atom": 0, "magnetic_order": "none"}, "notes_on_the_results": {"notes": ["Every transition is moved up by 0.29 eV, which makes the least direct gap 0.80 eV, as in HSE06. The band gap in HSE06 is 0.38 eV, and without phonons nothing is absorbed between the two.", "The transition across r²SCAN's least direct gap, at Γ, is forbidden or nearly so: its Kane energy 2|p|²/m is under 0.01 eV. The first transition at that point whose mean Kane energy is 1 eV or more lies 1.28 eV higher.", "Direct absorption that is under 1 per μm, but can still matter in a thick piece, begins at the least direct gap of 0.80 eV.", "Up to 8 eV, the mean ε₂, smoothed, has a peak of 25 at 4.4 eV.", "Light of 589 nm lies above the direct gap, so the index there is the real part of a complex one, which we haven't tested and which can change fast with the wavelength. The index rises by 0.2066 from 656 to 486 nm, for an Abbe number of 21.0, which doesn't count, since the crystal absorbs at or near those wavelengths.", "Sunlight (AM1.5G) offers 67.2 mA/cm² above the band gap of 0.38 eV, of which a film 500 nm thick on a mirror, with no reflection at its front, absorbs 24.3 by direct transitions. With only the radiative loss of a perfect absorber with that gap, a film's efficiency would be 2.6%. With so indirect a gap a real film also absorbs with a phonon's help, as silicon does, and could be far more efficient.", "The remaining notes are on the crystal's structure and ground state.", "In r²SCAN, a gap as narrow as this crystal's is often half the real one, or less."]}, "run_times": {"this_property": ["HSE06 single point (17 atoms, 4×4×4 k-mesh): 21 s on 16 vCPUs (AMD EPYC).", "HSE06 single point with band energies (17 atoms, 4×4×4 k-mesh, bands at 2 k-points): 50 s on 16 vCPUs (AMD EPYC).", "r²SCAN single point with independent-particle optics, 2 runs (17 atoms, 5×5×5 k-mesh): 13 s (1 k-point for the optics, 55 empty bands) and 3.7 min (87 empty bands) on 4 vCPUs (AMD EPYC).", "Together these used 34 vCPU-minutes."]}}